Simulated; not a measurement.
{"subject": "A step of wet etching: the Si–O bond of Si(OSiH₃)(OH)F–OSiH₃, attacked in water by HF, with 3 further water molecules", "context": "The cluster is a free molecule that stands for one site of SiO₂, with no lattice to hold it. The etchant is met in dilute HF. Clusters and etchants are crossed systematically, so this needn't be a workable etch, and one step's rate isn't a film's etch rate.", "cluster_smiles": "O[Si:1](F)(O[SiH3])[O:2][SiH3]", "etchant_smiles": "[FH:3]", "numbered_atoms": "1 is the centre, 2 leaves it, and 3 or an atom like it attacks. Protons on N, O, S and halogens are free to move, so the names are of the starting forms.", "total_charge": 0, "method": {"search": "A learned potential (OrbMol-v2), with a correction for the solvent that we fitted to DFT, searched at random for the complexes, intermediates and saddles, with protons passing directly or by way of the other molecules. It kept only paths on which the named etchant breaks the named bond, though a water may bind the centre too, and which leave the cluster's other bonds whole. So an attack by another of the molecules, on another bond or on a capping group may be faster. Most of that search ran on a quicker network that we taught to copy the potential, which then refined the lowest. All structures are closed shells, so no path by way of radicals, or of the solid's own electrons and holes, was searched.", "structures_and_vibrations": "B3LYP-D4 in PySCF, in a C-PCM continuum of water with SMD's radii (but at least 2 Å for metals), then converged the lowest candidates, followed each saddle downhill to both its ends by relaxations in short steps, and gave the vibrations, by differences of its forces. Its basis is def2-SVP on H to F, and def2-TZVP on heavier atoms without the main groups' f functions, with diffuse functions on N, chalcogens and halogens. Every structure, vibration and energy here is from DFT or beyond. ", "energies": "Final energies are single points by PySCF, in the def2-TZVPD basis with density fitting, in SMD's continuum of water at 25 °C, with SMD18's radii for Br and I and at least 2 Å for each metal. Elements past Kr have def2's scalar-relativistic core potentials, and there is no other relativity, no spin–orbit coupling and no counterpoise correction. The second continuum is C-PCM, with 1.2 times the van der Waals radii (1.32 Å for H, and at least 2.4 Å for metals) and no surface tensions. The values in a vacuum are on the same structures. There most ions with two or more negative charges don't bind their last electrons, which only the basis holds in. CCSD(T) is a composite estimate of its basis limit in a vacuum, with ωB97M-V's solvation energy added: Hartree–Fock in quadruple zeta, MP2's correlation extrapolated from triple and quadruple zeta (both by PySCF), and Psi4's DLPNO-CCSD(T) less its local MP2 in triple zeta, with its normal cut-offs, but for a tight one on pairs and looser ones on triples. The bases are jun-cc-pV(n+d)Z for H, B to F and Al to Cl, cc-pwCVnZ for the d block, and aug-cc-pwCVnZ less its highest diffuse shell for the heavier p block, with core potentials from Cu on. The d block's outer cores and the heavier p block's d shells are correlated, and other cores are frozen. On 14 small reactions of ours, the local approximation was 0.014 eV (0.6% of their mean size) from canonical CCSD(T) on average, and at most 0.04 eV (3%), and bound every complex a little too weakly.", "charges_and_bond_orders": "Charges, Wiberg's bond orders (both in intrinsic atomic orbitals) and frontier levels are ωB97M-V's in SMD. Atoms are numbered by their lines in that point's own structure, and angles are in degrees.", "free_energies": "A free energy adds to each method's energy the zero-point and thermal terms of a rigid rotor and harmonic oscillator, with Grimme's free-rotor entropy for soft modes, at 1 mol/L. Each state is the lowest arrangement that was found for it, with no symmetry number or entropy of conformers, so values are for one bond. Changes of conformer and of hydrogen bonds, the moves of protons away from an intermediate's centre or within the reactants' and products' complexes, and a metal's uptake of water are all taken to be fast.", "barriers_and_rates": "The barrier is the largest rise in free energy along the path, from the separate reactants, their complex, or any intermediate that is reached before that rise's top. B3LYP-D4, with estimated thermal terms, judges which minima off the path are so reached. But where such a minimum seemed deep enough to raise the barrier, and its way in lay within about 30 kJ/mol of that top, ωB97M-V at 25 °C settles it for all methods. Every method's barrier is along the path that is lowest by ωB97M-V, which needn't be its own lowest. Rates are Eyring's, with no tunnelling or recrossing. The continuum is that of pure water at 25 °C at every temperature, which is a rough stand-in for a hot or concentrated bath, and its own entropy is counted in the energy. Bringing molecules together costs a gas's entropy here, so a barrier from the separate reactants probably grows too fast with temperature, by roughly 15 kJ/mol in 100 K, and these rates give no reliable activation energy."}, "known_errors": "These calculations missed their check against measurements, in every method. On 31 measured rates of molecules in water, ωB97M-V's barriers are 13 kJ/mol (17%) off on average, which is over a hundredfold in rate. It orders 49 of 53 clearly different pairs of molecules' rates rightly, but its differences are about as far off as the measured ones are large. Against 19 etch rates of Si, Ge and their compounds, each taken as one site's barrier, it's 27 kJ/mol (30%) off, and orders only 16 of 21 clear pairs rightly, so it doesn't predict selectivities. Its 22 activation energies are 30 kJ/mol (51%) too low on average. No molecule tested an oxidation, fluoride's attack on Si, or any bond of Si or Ge but Si–O, and nothing tested HfO₂, ZrO₂, a low-k film or any III–V compound but AlN. For Si–O bonds, ωB97M-V's barriers are 13 kJ/mol (19%) too high on average for four methylsiloxanes with H₃O⁺ and OH⁻, but 30 (30%) too low against six etch rates of silica. In our own tests, three new searches in place of the one, with an earlier and less thorough way of following them up, moved 102 barriers by 4 kJ/mol (6%) on average, 13 of them by over 10, and by at most 26. Converging and vibrating the structures again in a triple-zeta basis on every atom moved 21 smaller cases' barriers by 1.2 kJ/mol (1.4%) on average, and by at most 4. The forces leave out the grid's response. Adding it, on a finer grid, moved 34 structures' free energies by 0.3 kJ/mol on average (0.4% of a typical barrier), and by at most 3.", "separate_reactants": {"about": "The zero of every level is the cluster alone at 1 mol/L, and the etchant together with its waters at 1 mol/L, each in the continuum.", "cluster": {"centre": "Si2", "centre's_charge": 2.02, "centre's_neighbours": [{"atoms": "Si2–O6", "group": "O(Si), which leaves", "length_ang": 1.603, "bond_order": 0.75, "charge": -1.02, "hydrogen_bonds_accepted": 0}, {"atoms": "Si2–O1", "group": "OH", "length_ang": 1.622, "bond_order": 0.77, "charge": -0.91, "hydrogen_bonds_accepted": 0, "angle_from_the_leaving_atom": 109}, {"atoms": "Si2–F3", "group": "F", "length_ang": 1.608, "bond_order": 0.62, "charge": -0.58, "hydrogen_bonds_accepted": 0, "angle_from_the_leaving_atom": 107}, {"atoms": "Si2–O4", "group": "O(Si)", "length_ang": 1.606, "bond_order": 0.75, "charge": -1.02, "hydrogen_bonds_accepted": 0, "angle_from_the_leaving_atom": 113}], "highest_filled_eV": -11.228, "lowest_empty_eV": 0.647}, "etchant_with_its_waters": {"molecules": "HF + 3 H₂O", "highest_filled_eV": -11.694}}, "mechanism": "associative: the centre takes a new group, and the bond breaks afterwards", "lowest_path_found": [{"point": "the reactants' complex", "molecules": "Si₃H₇O₃F + HF + 3 H₂O", "free_energy_at_25_C_kJ_per_mol": {"ωB97M-V": 22.7, "PBE0-D3(BJ)": 18.2, "r²SCAN-D4": 17.1, "LC-ωPBE-D3(BJ)": 21.2, "CCSD(T)": 27.5, "ωB97M-V in C-PCM": 27.2}, "energy_without_thermal_terms_by_ωB97M-V_kJ_per_mol": -35.9, "centre": "Si2", "centre's_charge": 2.01, "centre's_neighbours": [{"atoms": "Si2–O6", "group": "O(Si), which leaves", "length_ang": 1.605, "bond_order": 0.75, "charge": -1.02, "hydrogen_bonds_accepted": 0}, {"atoms": "Si2–O1", "group": "OH", "length_ang": 1.618, "bond_order": 0.78, "charge": -0.92, "hydrogen_bonds_accepted": 1, "angle_from_the_leaving_atom": 110}, {"atoms": "Si2–F3", "group": "F", "length_ang": 1.609, "bond_order": 0.62, "charge": -0.58, "hydrogen_bonds_accepted": 0, "angle_from_the_leaving_atom": 106}, {"atoms": "Si2–O4", "group": "O(Si)", "length_ang": 1.606, "bond_order": 0.75, "charge": -1.02, "hydrogen_bonds_accepted": 0, "angle_from_the_leaving_atom": 113}]}, {"point": "saddle 1", "what": "Between the two ends of its descents, Si2–F8 forms, H19 moves from F8 to O9 and H21 moves from O9 to O11.", "unstable_mode_per_cm": "198i", "that_mode_mostly_changes": ["Si2–F8", "F8–H19"], "free_energy_at_25_C_kJ_per_mol": {"ωB97M-V": 44.7, "PBE0-D3(BJ)": 48.2, "r²SCAN-D4": 38.2, "LC-ωPBE-D3(BJ)": 47.6, "CCSD(T)": 57.7, "ωB97M-V in C-PCM": 51.8}, "energy_without_thermal_terms_by_ωB97M-V_kJ_per_mol": -18.6, "centre": "Si2", "centre's_charge": 1.96, "centre's_neighbours": [{"atoms": "Si2–O6", "group": "O(Si), which leaves", "length_ang": 1.624, "bond_order": 0.72, "charge": -1.02, "hydrogen_bonds_accepted": 0}, {"atoms": "Si2–O1", "group": "OH", "length_ang": 1.648, "bond_order": 0.73, "charge": -0.88, "hydrogen_bonds_accepted": 1, "angle_from_the_leaving_atom": 118}, {"atoms": "Si2–F3", "group": "F", "length_ang": 1.643, "bond_order": 0.57, "charge": -0.61, "hydrogen_bonds_accepted": 0, "angle_from_the_leaving_atom": 100}, {"atoms": "Si2–O4", "group": "O(Si)", "length_ang": 1.621, "bond_order": 0.74, "charge": -1.01, "hydrogen_bonds_accepted": 0, "angle_from_the_leaving_atom": 116}, {"atoms": "Si2–F8", "group": "F", "length_ang": 2.225, "bond_order": 0.19, "charge": -0.61, "hydrogen_bonds_accepted": 1, "angle_from_the_leaving_atom": 82}], "other_changing_bonds": [{"atoms": "F8–H19", "length_ang": 1.259, "bond_order": 0.3}, {"atoms": "O9–H19", "length_ang": 1.109, "bond_order": 0.52}, {"atoms": "O9–H21", "length_ang": 1.037, "bond_order": 0.63}, {"atoms": "O11–H21", "length_ang": 1.507, "bond_order": 0.2}]}, {"point": "intermediate 1", "what": "an adduct", "molecules": "Si₃H₇O₃F₂⁻ + H₃O⁺ + 2 H₂O", "free_energy_at_25_C_kJ_per_mol": {"ωB97M-V": 24.5, "PBE0-D3(BJ)": 27.5, "r²SCAN-D4": 15.8, "LC-ωPBE-D3(BJ)": 27.1, "CCSD(T)": 35.7, "ωB97M-V in C-PCM": 35.1}, "energy_without_thermal_terms_by_ωB97M-V_kJ_per_mol": -43.1, "centre": "Si2", "centre's_charge": 1.95, "centre's_neighbours": [{"atoms": "Si2–O6", "group": "O(Si), which leaves", "length_ang": 1.662, "bond_order": 0.69, "charge": -1.02, "hydrogen_bonds_accepted": 0}, {"atoms": "Si2–O1", "group": "OH", "length_ang": 1.683, "bond_order": 0.68, "charge": -0.87, "hydrogen_bonds_accepted": 1, "angle_from_the_leaving_atom": 121}, {"atoms": "Si2–F3", "group": "F", "length_ang": 1.748, "bond_order": 0.46, "charge": -0.64, "hydrogen_bonds_accepted": 0, "angle_from_the_leaving_atom": 91}, {"atoms": "Si2–O4", "group": "O(Si)", "length_ang": 1.682, "bond_order": 0.64, "charge": -1.0, "hydrogen_bonds_accepted": 1, "angle_from_the_leaving_atom": 119}, {"atoms": "Si2–F8", "group": "F", "length_ang": 1.69, "bond_order": 0.5, "charge": -0.65, "hydrogen_bonds_accepted": 0, "angle_from_the_leaving_atom": 91}], "imaginary_modes_counted_as_real_per_cm": ["4i"]}, {"point": "saddle 2", "what": "Between the two ends of its descents, H12 moves from O11 to O6.", "unstable_mode_per_cm": "503i", "that_mode_mostly_changes": ["O11–H12", "O6–H12"], "free_energy_at_25_C_kJ_per_mol": {"ωB97M-V": 36.5, "PBE0-D3(BJ)": 37.3, "r²SCAN-D4": 28.6, "LC-ωPBE-D3(BJ)": 37.0, "CCSD(T)": 45.3, "ωB97M-V in C-PCM": 39.3}, "energy_without_thermal_terms_by_ωB97M-V_kJ_per_mol": -26.4, "centre": "Si2", "centre's_charge": 1.97, "centre's_neighbours": [{"atoms": "Si2–O6", "group": "OH(Si), which leaves", "length_ang": 1.816, "bond_order": 0.46, "charge": -0.91, "hydrogen_bonds_accepted": 0}, {"atoms": "Si2–O1", "group": "OH", "length_ang": 1.667, "bond_order": 0.7, "charge": -0.88, "hydrogen_bonds_accepted": 1, "angle_from_the_leaving_atom": 88}, {"atoms": "Si2–F3", "group": "F", "length_ang": 1.7, "bond_order": 0.52, "charge": -0.63, "hydrogen_bonds_accepted": 0, "angle_from_the_leaving_atom": 179}, {"atoms": "Si2–O4", "group": "O(Si)", "length_ang": 1.653, "bond_order": 0.67, "charge": -1.01, "hydrogen_bonds_accepted": 0, "angle_from_the_leaving_atom": 88}, {"atoms": "Si2–F8", "group": "F", "length_ang": 1.635, "bond_order": 0.6, "charge": -0.6, "hydrogen_bonds_accepted": 0, "angle_from_the_leaving_atom": 88}], "other_changing_bonds": [{"atoms": "O6–H12", "length_ang": 1.202, "bond_order": 0.41}, {"atoms": "O11–H12", "length_ang": 1.21, "bond_order": 0.41}]}, {"point": "intermediate 2", "what": "an adduct", "molecules": "Si₃H₈O₃F₂ + 3 H₂O", "free_energy_at_25_C_kJ_per_mol": {"ωB97M-V": 36.0, "PBE0-D3(BJ)": 39.5, "r²SCAN-D4": 33.5, "LC-ωPBE-D3(BJ)": 38.2, "CCSD(T)": 42.7, "ωB97M-V in C-PCM": 37.2}, "energy_without_thermal_terms_by_ωB97M-V_kJ_per_mol": -31.5, "centre": "Si2", "centre's_charge": 1.98, "centre's_neighbours": [{"atoms": "Si2–O6", "group": "OH(Si), which leaves", "length_ang": 1.865, "bond_order": 0.41, "charge": -0.85, "hydrogen_bonds_accepted": 0}, {"atoms": "Si2–O1", "group": "OH", "length_ang": 1.66, "bond_order": 0.71, "charge": -0.88, "hydrogen_bonds_accepted": 1, "angle_from_the_leaving_atom": 87}, {"atoms": "Si2–F3", "group": "F", "length_ang": 1.686, "bond_order": 0.54, "charge": -0.62, "hydrogen_bonds_accepted": 0, "angle_from_the_leaving_atom": 179}, {"atoms": "Si2–O4", "group": "O(Si)", "length_ang": 1.646, "bond_order": 0.68, "charge": -1.02, "hydrogen_bonds_accepted": 0, "angle_from_the_leaving_atom": 86}, {"atoms": "Si2–F8", "group": "F", "length_ang": 1.628, "bond_order": 0.6, "charge": -0.59, "hydrogen_bonds_accepted": 0, "angle_from_the_leaving_atom": 88}]}, {"point": "saddle 3", "what": "Between the two ends of its descents, Si2–O6 breaks.", "unstable_mode_per_cm": "153i", "that_mode_mostly_changes": ["Si2–O6"], "free_energy_at_25_C_kJ_per_mol": {"ωB97M-V": 40.1, "PBE0-D3(BJ)": 48.7, "r²SCAN-D4": 40.9, "LC-ωPBE-D3(BJ)": 48.8, "CCSD(T)": 46.2, "ωB97M-V in C-PCM": 43.5}, "energy_without_thermal_terms_by_ωB97M-V_kJ_per_mol": -26.3, "centre": "Si2", "centre's_charge": 2.0, "centre's_neighbours": [{"atoms": "Si2–O6", "group": "OH(Si), which leaves", "length_ang": 2.249, "bond_order": 0.22, "charge": -0.87, "hydrogen_bonds_accepted": 0}, {"atoms": "Si2–O1", "group": "OH", "length_ang": 1.62, "bond_order": 0.79, "charge": -0.91, "hydrogen_bonds_accepted": 1, "angle_from_the_leaving_atom": 86}, {"atoms": "Si2–F3", "group": "F", "length_ang": 1.61, "bond_order": 0.62, "charge": -0.58, "hydrogen_bonds_accepted": 0, "angle_from_the_leaving_atom": 80}, {"atoms": "Si2–O4", "group": "O(Si)", "length_ang": 1.621, "bond_order": 0.72, "charge": -1.01, "hydrogen_bonds_accepted": 0, "angle_from_the_leaving_atom": 80}, {"atoms": "Si2–F8", "group": "F", "length_ang": 1.641, "bond_order": 0.58, "charge": -0.61, "hydrogen_bonds_accepted": 0, "angle_from_the_leaving_atom": 176}]}, {"point": "the products' complex", "molecules": "Si₂H₄O₂F₂ + SiH₄O + 3 H₂O", "free_energy_at_25_C_kJ_per_mol": {"ωB97M-V": 22.4, "PBE0-D3(BJ)": 20.9, "r²SCAN-D4": 17.7, "LC-ωPBE-D3(BJ)": 25.5, "CCSD(T)": 23.7, "ωB97M-V in C-PCM": 23.3}, "energy_without_thermal_terms_by_ωB97M-V_kJ_per_mol": -36.1, "centre": "Si2", "centre's_charge": 2.06, "centre's_neighbours": [{"atoms": "Si2–O6", "group": "OH(Si), which leaves", "length_ang": 3.844, "bond_order": 0, "charge": -0.9, "hydrogen_bonds_accepted": 1}, {"atoms": "Si2–O1", "group": "OH", "length_ang": 1.602, "bond_order": 0.81, "charge": -0.92, "hydrogen_bonds_accepted": 1}, {"atoms": "Si2–F3", "group": "F", "length_ang": 1.602, "bond_order": 0.64, "charge": -0.58, "hydrogen_bonds_accepted": 0}, {"atoms": "Si2–O4", "group": "O(Si)", "length_ang": 1.587, "bond_order": 0.77, "charge": -1.02, "hydrogen_bonds_accepted": 0}, {"atoms": "Si2–F8", "group": "F", "length_ang": 1.598, "bond_order": 0.64, "charge": -0.58, "hydrogen_bonds_accepted": 0}]}], "barrier": {"at_25_C_kJ_per_mol": {"ωB97M-V": 44.7, "PBE0-D3(BJ)": 48.7, "r²SCAN-D4": 40.9, "LC-ωPBE-D3(BJ)": 48.8, "CCSD(T)": 57.7, "ωB97M-V in C-PCM": 51.8}, "range_over_the_methods_kJ_per_mol": 16.8, "that_range_as_percent_of_ωB97M-V's_barrier": 38, "by_ωB97M-V_it_runs": "from the separate reactants to saddle 1", "its_parts_by_ωB97M-V_kJ_per_mol": {"energy_in_a_vacuum": -8.3, "the_continuum": -10.3, "zero_point_energy": 7.1, "thermal_enthalpy": -2.7, "minus_T_times_entropy": 58.9}, "the_same_rise_by_the_structures'_B3LYP-D4_kJ_per_mol": 50.8}, "rates": [{"celsius": 25, "barrier_by_ωB97M-V_kJ_per_mol": 44.7, "log10_of_the_rate_per_second_with_1_mol_per_L_of_etchant": {"ωB97M-V": 5.0, "PBE0-D3(BJ)": 4.3, "r²SCAN-D4": 5.6, "LC-ωPBE-D3(BJ)": 4.3, "CCSD(T)": 2.7, "ωB97M-V in C-PCM": 3.7}, "log10_of_the_dilute_rate_constant_from_the_separate_reactants_by_ωB97M-V_L_per_mol_s": 5.0}, {"celsius": 80, "barrier_by_ωB97M-V_kJ_per_mol": 55.7, "log10_of_the_rate_per_second_with_1_mol_per_L_of_etchant": {"ωB97M-V": 4.6, "PBE0-D3(BJ)": 4.1, "r²SCAN-D4": 5.3, "LC-ωPBE-D3(BJ)": 4.1, "CCSD(T)": 2.7, "ωB97M-V in C-PCM": 3.6}}], "another_path": {"mechanism": "associative: the centre takes a new group, and the bond breaks afterwards", "points": ["the reactants' complex", "saddle 1", "intermediate 1", {"point": "saddle 4", "what": "Between the two ends of its descents, Si2–O6 breaks and H19 moves from O11 to O6.", "unstable_mode_per_cm": "449i", "that_mode_mostly_changes": ["O11–H19", "O6–H19"], "free_energy_at_25_C_kJ_per_mol": {"ωB97M-V": 40.3, "PBE0-D3(BJ)": 43.7, "r²SCAN-D4": 35.8, "LC-ωPBE-D3(BJ)": 42.6, "CCSD(T)": 48.0, "ωB97M-V in C-PCM": 50.0}, "energy_without_thermal_terms_by_ωB97M-V_kJ_per_mol": -17.9, "centre": "Si2", "centre's_charge": 1.97, "centre's_neighbours": [{"atoms": "Si2–O6", "group": "OH(Si), which leaves", "length_ang": 1.914, "bond_order": 0.39, "charge": -0.9, "hydrogen_bonds_accepted": 0}, {"atoms": "Si2–O1", "group": "OH", "length_ang": 1.643, "bond_order": 0.76, "charge": -0.92, "hydrogen_bonds_accepted": 0, "angle_from_the_leaving_atom": 91}, {"atoms": "Si2–F3", "group": "F", "length_ang": 1.643, "bond_order": 0.57, "charge": -0.59, "hydrogen_bonds_accepted": 0, "angle_from_the_leaving_atom": 84}, {"atoms": "Si2–O4", "group": "O(Si)", "length_ang": 1.646, "bond_order": 0.69, "charge": -1.02, "hydrogen_bonds_accepted": 0, "angle_from_the_leaving_atom": 89}, {"atoms": "Si2–F8", "group": "F", "length_ang": 1.677, "bond_order": 0.53, "charge": -0.64, "hydrogen_bonds_accepted": 0, "angle_from_the_leaving_atom": 175}], "other_changing_bonds": [{"atoms": "O6–H19", "length_ang": 1.17, "bond_order": 0.45}, {"atoms": "O11–H19", "length_ang": 1.249, "bond_order": 0.38}]}, "the products' complex"], "barrier_at_25_C_kJ_per_mol": {"ωB97M-V": 44.7, "PBE0-D3(BJ)": 48.2, "r²SCAN-D4": 38.2, "LC-ωPBE-D3(BJ)": 47.6, "CCSD(T)": 57.7, "ωB97M-V in C-PCM": 51.8}}, "net_reaction": {"about": "That bond's reaction with the neutral reagent, between separate molecules in the continuum with no explicit water, each at 1 mol/L but for water, which is pure. Against eight measured equilibria, ωB97M-V's net reactions are 28 kJ/mol (109%) too favourable for the four in which HF replaces a borate's OH, and 6 (47%) off on average for the rest. Against the NBS tables (Wagman et al., J. Phys. Chem. Ref. Data 11, Suppl. 2, 1982), ωB97M-V in SMD hydrates a lone HF 14 kJ/mol (43%) too weakly, and a water 4 kJ/mol (16%) too strongly, which by itself makes the side with HF too high.", "smiles": "F + O[Si](F)(O[SiH3])O[SiH3] >> O[SiH3] + O[Si](F)(F)O[SiH3]", "free_energy_at_25_C_kJ_per_mol": {"ωB97M-V": -22.4, "PBE0-D3(BJ)": -20.1, "r²SCAN-D4": -25.7, "LC-ωPBE-D3(BJ)": -18.1, "CCSD(T)": -21.5, "ωB97M-V in C-PCM": -19.5}, "energy_without_thermal_terms_by_ωB97M-V_kJ_per_mol": -17.9}, "starts_in_the_search": 9812, "series": ["Si(OSiH₃)–OSiH₃, with OH or F on the centre, in which what changes is the number of F groups on the centre", "Si(OSiH₃)(OH)F–OSiH₃ with each etchant"], "structures_ang": {"the separate cluster": ["O -0.036 1.935 1.683", "Si -0.696 0.693 0.876", "F -2.232 0.541 1.327", "O 0.033 -0.699 1.204", "Si 0.593 -2.206 0.819", "O -0.705 1.048 -0.687", "Si 0.006 1.162 -2.175", "H 0.151 1.854 2.631", "H -0.295 -3.216 1.436", "H 1.966 -2.336 1.355", "H 0.599 -2.362 -0.654", "H 0.377 2.574 -2.418", "H -0.974 0.709 -3.186", "H 1.213 0.304 -2.208"], "the reactants' complex": ["O 1.021 1.123 -1.274", "Si 1.622 0.700 0.167", "F 3.178 1.108 0.209", "O 1.553 -0.887 0.403", "Si 1.118 -2.271 1.188", "O 0.913 1.548 1.331", "Si -0.244 1.969 2.426", "F -1.115 -2.147 -1.491", "O -1.636 1.904 -0.980", "O 0.627 -0.753 -3.045", "O -2.271 -0.545 -0.125", "H 0.929 0.414 -1.987", "H 2.019 -2.466 2.349", "H 1.261 -3.401 0.246", "H -0.281 -2.156 1.658", "H -1.300 0.930 2.453", "H -0.821 3.274 2.035", "H 0.394 2.074 3.757", "H -1.985 -0.595 0.801", "H -0.688 1.762 -1.200", "H -2.066 2.123 -1.821", "H 1.415 -1.288 -3.230", "H 0.021 -1.346 -2.547", "H -2.063 0.386 -0.430", "H -1.598 -1.459 -0.891"], "saddle 1": ["O -1.795 0.995 -0.252", "Si -0.840 0.034 -1.190", "F -2.020 -1.035 -1.595", "O -0.420 0.540 -2.672", "Si 0.683 1.534 -3.401", "O 0.202 -0.962 -0.443", "Si 0.375 -2.512 0.088", "F 0.646 1.569 -0.570", "O 1.881 0.983 1.364", "O -2.238 -0.224 2.243", "O 0.365 -0.269 2.978", "H -1.341 1.794 0.060", "H 0.488 1.346 -4.859", "H 0.433 2.955 -3.068", "H 2.069 1.151 -3.051", "H 1.664 -2.595 0.810", "H 0.388 -3.443 -1.066", "H -0.738 -2.874 0.997", "H 1.314 1.243 0.447", "H 2.594 0.369 1.119", "H 1.257 0.478 2.020", "H -2.564 -1.123 2.082", "H -2.214 0.198 1.356", "H 0.411 0.101 3.873", "H -0.599 -0.254 2.729"], "intermediate 1": ["O 1.279 -1.368 0.277", "Si 0.161 -0.294 0.930", "F 1.461 0.520 1.769", "O -0.193 1.138 0.121", "Si 0.439 2.663 0.295", "O -0.599 -0.604 2.375", "Si -0.271 -0.245 3.948", "F -1.055 -1.095 0.072", "O 0.947 -2.359 -2.175", "O -1.724 0.789 -2.119", "O -0.917 -1.228 -3.373", "H 2.196 -1.200 0.539", "H 1.872 2.710 -0.074", "H -0.324 3.519 -0.645", "H 0.251 3.172 1.673", "H -0.209 1.220 4.173", "H -1.384 -0.803 4.755", "H 0.999 -0.865 4.398", "H -1.203 0.897 -1.283", "H -1.252 -0.381 -2.844", "H 1.785 -2.235 -2.649", "H -0.118 -1.700 -2.847", "H -1.576 1.601 -2.629", "H 1.093 -1.990 -1.258", "H -1.656 -1.860 -3.430"], "saddle 2": ["O -1.756 -0.223 0.241", "Si -1.024 1.257 0.017", "F -2.499 2.010 -0.366", "O -0.330 1.706 -1.414", "Si -0.774 2.485 -2.800", "O 0.557 0.481 0.459", "Si 1.883 0.308 -0.553", "F -0.860 2.228 1.322", "O 0.713 -2.967 2.222", "O -0.518 -2.642 -0.157", "O 0.641 -0.426 2.692", "H 0.623 0.044 1.577", "H 0.404 2.459 -3.698", "H -1.148 3.891 -2.517", "H -1.909 1.790 -3.453", "H 2.487 1.617 -0.880", "H 1.531 -0.434 -1.780", "H 2.847 -0.488 0.244", "H 1.431 -0.118 3.166", "H -2.714 -0.226 0.098", "H 1.612 -3.296 2.064", "H -1.209 -3.292 -0.356", "H -0.994 -1.785 -0.037", "H 0.726 -1.436 2.583", "H 0.279 -2.941 1.326"], "intermediate 2": ["O -1.661 -0.690 -0.153", "Si -1.393 0.940 0.004", "F -2.905 1.363 -0.609", "O -0.561 1.817 -1.112", "Si -0.875 2.749 -2.441", "O 0.280 0.502 0.702", "Si 1.773 0.932 0.027", "F -1.733 1.625 1.442", "O 1.291 -3.169 1.627", "O 0.214 -2.613 -0.807", "O 0.276 -0.961 2.712", "H 0.289 -0.105 1.575", "H 0.437 3.186 -2.971", "H -1.683 3.932 -2.066", "H -1.592 1.958 -3.469", "H 1.956 2.395 0.062", "H 1.892 0.393 -1.341", "H 2.757 0.277 0.918", "H 0.862 -0.625 3.409", "H -2.531 -0.927 -0.508", "H 0.933 -3.028 0.712", "H -0.438 -1.901 -0.607", "H 0.835 -2.219 -1.438", "H 0.673 -1.827 2.406", "H 0.903 -4.004 1.928"], "saddle 3": ["O 1.097 -1.233 -0.170", "Si 0.067 -1.061 1.068", "F -1.412 -1.664 0.858", "O 0.191 0.166 2.120", "Si 0.723 0.555 3.639", "O -0.849 0.591 -0.152", "Si -0.844 2.192 0.315", "F 0.621 -2.293 2.001", "O -0.097 -2.652 -2.388", "O 1.642 0.489 -2.138", "O -1.042 -0.114 -2.686", "H 1.265 -0.510 -0.836", "H 0.495 2.005 3.816", "H 2.166 0.245 3.760", "H -0.043 -0.211 4.649", "H -1.680 2.361 1.522", "H -1.420 2.973 -0.807", "H 0.535 2.662 0.580", "H 0.389 -2.382 -1.583", "H -0.709 -3.343 -2.091", "H -1.021 0.362 -1.113", "H 1.848 1.403 -1.890", "H 0.758 0.528 -2.556", "H -1.834 0.019 -3.227", "H -0.848 -1.086 -2.688"], "the products' complex": ["O -1.590 1.031 1.309", "Si -2.077 -0.354 0.665", "F -3.676 -0.422 0.616", "O -1.498 -0.652 -0.783", "Si -1.184 -1.052 -2.351", "O 1.761 -0.424 0.461", "Si 1.944 -2.061 0.306", "F -1.678 -1.524 1.678", "O -0.768 2.855 -0.296", "O 0.854 0.761 2.668", "O 1.203 1.442 -1.456", "H 1.448 0.753 -0.790", "H -2.118 -2.126 -2.761", "H 0.211 -1.531 -2.443", "H -1.381 0.145 -3.196", "H 2.724 -2.608 1.447", "H 2.677 -2.283 -0.961", "H 0.636 -2.759 0.249", "H 0.003 2.409 -0.742", "H -1.286 1.793 0.697", "H -0.396 3.620 0.169", "H 0.787 0.187 3.447", "H -0.071 0.905 2.374", "H 2.023 1.927 -1.633", "H 1.451 -0.031 1.326"], "saddle 4": ["O -2.349 0.987 0.565", "Si -1.000 1.649 1.228", "F -0.340 3.010 0.587", "O -0.168 0.911 2.441", "Si 1.274 0.172 2.732", "O 0.099 0.738 -0.047", "Si 1.088 1.424 -1.212", "F -1.913 2.572 2.290", "O 1.603 -2.787 -1.603", "O -2.547 -0.835 -1.588", "O -0.369 -1.626 -0.231", "H -2.291 0.400 -0.216", "H 2.388 0.928 2.110", "H 1.462 0.141 4.201", "H 1.277 -1.216 2.213", "H 1.675 0.284 -1.956", "H 0.300 2.268 -2.138", "H 2.164 2.215 -0.579", "H -0.084 -0.415 -0.122", "H 2.129 -2.068 -1.990", "H 0.355 -2.094 -0.738", "H -2.395 -0.529 -2.497", "H -3.415 -1.268 -1.605", "H 2.227 -3.270 -1.037", "H -1.171 -1.593 -0.809"]}, "run_times": ["search by a learned potential (OrbMol-v2) plus a model of solvation (25 atoms): 703 s on 32 vCPUs (AMD EPYC).", "convergence of saddles, with the descents to their ends, by B3LYP-D4 in C-PCM water, in PySCF, 4 runs (25 atoms): 539 to 946 s each on 8 vCPUs (AMD EPYC).", "relaxation of the lowest candidates by B3LYP-D4 in C-PCM water, in PySCF, 4 runs (25 atoms): 290 to 498 s each on 8 vCPUs (AMD EPYC).", "vibrations by B3LYP-D4 in C-PCM water, in PySCF, 9 runs (14 to 25 atoms): 130 to 969 s each on 16 vCPUs (AMD EPYC, Intel Xeon).", "search by a learned potential (OrbMol-v2) plus a model of solvation, 2 runs (11 to 14 atoms): 109 to 238 s each on 16 vCPUs (AMD EPYC).", "relaxation of the lowest candidates by B3LYP-D4 in C-PCM water, in PySCF, 5 runs (2 to 14 atoms): 12 to 327 s each on 4 vCPUs (AMD EPYC).", "vibrations by B3LYP-D4 in C-PCM water, in PySCF, 4 runs (2 to 11 atoms): 7 to 150 s each on 4 vCPUs (AMD EPYC, Intel Xeon).", "search by a learned potential (OrbMol-v2) plus a model of solvation, 3 runs (2 to 10 atoms): 11 to 237 s each on 4 vCPUs (AMD EPYC, Intel Xeon).", "def2-TZVPD single points in PySCF, in four functionals in SMD water, and in ωB97M-V also in C-PCM and a vacuum, 13 runs (2 to 25 atoms): 11 to 1,077 s each on 4 vCPUs (AMD EPYC, Intel Xeon)."]}